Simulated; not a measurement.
{"formula": "BaAg2SnS4", "space_group": "I222", "property": "pair of antisites", "of": {"defect": "Ag and Ba on each other's sites", "ends_as": "another defect, in which an exchanged atom lies far from the site that it was given", "charge": 0}, "method": {"name": "r²SCAN supercell, relaxed in a fixed cell", "program": "dft", "known_error": "It wasn't checked against measurement; in our tests larger cells changed it by up to 0.52 eV, and may change it by more where the two atoms aren't neighbours or leave their sites."}, "notes": ["Two nearby atoms of unlike elements, from among Ag, Ba and Sn, were exchanged in a supercell of 64 atoms that repeats every 12.9 Å, and all atoms were relaxed in the fixed cell.", "Only the neutral defect was calculated, though in a crystal with a gap a charged one may cost less.", "The values leave out spin–orbit coupling.", "The remaining notes are on the crystal's structure and ground state.", "r²SCAN puts Cu's and Ag's filled d levels too high, so such a compound's gap is typically 0.6 to 1.1 eV too narrow, and can close."], "structure": {"cell": {"a": 6.862, "b": 7.232, "c": 8.188}, "sites": [["Ag", "4i", 0, 0, 0.3134], ["Ba", "2b", 0.5, 0, 0], ["Sn", "2d", 0, 0.5, 0], ["S", "8k", 0.2031, 0.3088, 0.1701]], "relaxed_in": "r²SCAN", "starting_structure": "a measured one from the Crystallography Open Database"}, "values": {"energy_to_exchange_two_nearby_atoms_eV": 1.19}, "ground_state": {"method": "r²SCAN", "program": "dft", "energy_above_hull_meV_per_atom": 0, "magnetic_order": "none"}, "notes_on_the_results": {"notes": ["The cheapest pair is Ag–Ba (4.28 Å), whose exchange takes 1.19 eV.", "The exchanged Ba ends 2.2 Å and the exchanged Ag ends 2.0 Å from the site that it was given, so the energy is that of what the swap turns into, and not of a plain pair of antisites. The distances that shorten by 0.4 Å or more, to under 3.6 Å, are 1 Ag–Ba from 5.13 to 3.44 Å, 1 Ba–S from 4.75 to 3.14 Å, 2 Ag–S from 3.33 to 2.53 Å, 2 Ag–Ag from 4.28 to 3.01 Å and 1 Ba–S from 4.75 to 3.39 Å. In all, 1 Ba and 1 Ag move by 2.0 to 2.2 Å.", "The crystal's gap in r²SCAN is 0.82 eV, and the swap leaves no level deep in it, and no free electrons or holes.", "A learned potential (PET-OMat) gave DFT its first guesses, and found no other low minimum by pushing the atoms around this pair, leaving aside any in which it goes back. Also relaxed: Ag–Ba (3.93 Å), 0.71 eV higher. Further pairs were relaxed only with that potential, which puts Ag–Sn (3.76 Å) and Ba–Sn (4.09 Å) higher, though it can misrank them."]}, "run_times": {"this_property": ["The learned potential PET-OMat, relaxations of a supercell with an antisite pair (64 atoms, 4 defect positions): 53 s on 16 vCPUs (Intel Xeon).", "r²SCAN relaxation in a fixed cell, 3 runs (64 atoms, 2×2×2 k-mesh, 5 steps): 52 to 71 s each on 16 vCPUs (Intel Xeon), summing to 3.2 min.", "r²SCAN single point, 5 runs (64 atoms): from 40 s to 2.4 min (both of those: 2×2×2 k-mesh, spin-polarised) on 16 vCPUs, summing to 8.5 min.", "Together these used 3.3 vCPU-hours.", "Its runs, timed or not, include those on the perfect crystal."]}}